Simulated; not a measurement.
{"formula": "Mn8N", "space_group": "I4/mmm", "property": "surface energy and work function", "of": {"face": "(1 1 0)", "terminations": ["Mn, with 2 Mn at 0.12 Å beneath it as cut", "Mn4N, with Mn at 2.05 Å beneath it as cut"]}, "method": {"name": "r²SCAN on a slab", "program": "dft", "known_error": "In our r²SCAN tests on four faces of Fe and Ni, work functions were 0.25 to 1.0 eV too low, and Fe's mean surface energy matched measurement; other magnets' are untested."}, "notes": ["The slab was started in the crystal's magnetic order, and no other was tried at the face.", "The surface stress is rough: in our test on one face of a metal, it went from 0.8 to 1.9 N/m with the mesh and the thickness.", "The moments are sizes, for each element's outermost atoms, however deep those lie. Each is within a sphere whose radius is about 0.4 of its atom's shortest bond, so a change in that bond at the face changes the value by that alone.", "The cut breaks 49.6 Mn–Mn (2.64 to 3.08 Å) and 3.5 Mn–N (2.05 Å) bonds per nm², for the two new faces together.", "The slab's two sides differ, so its energy and stress are their means, and any pair of numbers is in the order of the terminations.", "The slab is bare and stoichiometric. A learned potential (PET-OMat) chose its cut and starting positions, from which r²SCAN relaxed it, with its middle held. A reconstruction may have been missed, and no other thickness was tried.", "The remaining notes are on the crystal's structure and ground state.", "r²SCAN can give a metal moments that are too large, or that the real one lacks, and can choose the wrong order.", "r²SCAN's large moments on Mn made several metals' volumes over 5% too large in our tests."], "caution": "The crystal's structure or ground state is in some doubt; see the notes after the results.", "structure": {"cell": {"a": 6.128, "c": 6.517}, "sites": [["Mn", "4d", 0, 0.5, 0.25], ["Mn", "4e", 0, 0, 0.2977], ["Mn", "8h", 0.2362, 0.2362, 0], ["N", "2a", 0, 0, 0]], "relaxed_in": "r²SCAN", "starting_structure": "a guess, made by putting other elements into another crystal's structure, and relaxing or resizing it with learned potentials", "slab": {"atoms": 36, "thickness_A": 17.3, "surface_cell": {"a": 5.42, "b": 5.42, "gamma": 73.9}}}, "values": {"mean_surface_energy_J_per_m2": 1.4, "work_function_eV": [4.33, 3.98], "mean_tensile_surface_stress_averaged_over_directions_N_per_m": 0.7, "outer_atoms_move_out_from_slab_middle_A": [{"Mn": -0.1}, {"Mn": -0.05, "N": 0.05}], "moment_within_spheres_of_topmost_atoms_μB": [{"Mn": 3.97}, {"Mn": 3.33}], "their_moment_within_spheres_in_the_crystal_μB": [{"Mn": 3.29}, {"Mn": 3.16}]}, "ground_state": {"method": "r²SCAN", "program": "dft", "energy_above_hull_meV_per_atom": 14, "magnetic_order": "ferrimagnetic"}, "notes_on_the_results": {"notes": ["The remaining notes are on the crystal's structure and ground state.", "The crystal's relaxation moved far from the starting structure.", "The crystal's relaxation began in space group Fm-3m with 9 atoms in the primitive cell, and didn't keep that symmetry.", "Against the structure on which the magnetic orders were first compared, the lowest one's relaxation strains the crystal by up to 17.3% and shifts atoms by up to 0.35 Å."]}, "run_times": {"this_property": ["The learned potential PET-OMat, first guess at the structure, which DFT may not use (9 atoms): 9 s on 4 vCPUs (AMD EPYC).", "The learned potential PET-OMat, screening and relaxations of candidate slabs, 3 runs (at most 96 atoms): from 45 s (1 face) to 2.4 min (12 faces) on 16 vCPUs (AMD EPYC), summing to 4.1 min.", "r²SCAN relaxation in a fixed cell, 4 runs (spin-polarised, cell with vacuum): from 1.7 min (36 atoms, 49 k-points, 6 steps) to 10 min (54 atoms, 28 k-points, 12 steps) on 16 vCPUs (Intel Xeon), summing to 19 min.", "r²SCAN single point, 8 runs (spin-polarised): from 39 s (9 atoms, 1,500 k-points) to 4.5 min (54 atoms, 60 k-points, cell with vacuum) on 16 vCPUs (Intel Xeon), summing to 17 min.", "Together these used 11 vCPU-hours.", "These runs were for 4 cuts of its faces together."]}}